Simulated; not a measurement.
{"material": "amorphous Si₆₀C₄₀ at 2.417 g/cm³", "family": "covalent amorphous films", "design": {"base": "Si", "second": "C", "second_percent": 40, "third": null, "third_percent": 0, "fourth": null, "fourth_percent": 0, "packing": 96}, "nominal_atomic_percent": {"C": 40.0, "Si": 60.0}, "method": "One cell of this glass, which learned potentials quenched from the melt and DFT then relaxed. One cell's values scatter about the glass's. Springs hindered gas molecules from forming while it was hot, and where there is Si they also hinder any O from bonding to C or H. The density is an input. So fast a quench leaves far more dangling bonds than a real film has, and the composition may really crystallise or unmix. VASP then calculated the cells in r²SCAN+rVV10 at one k-point, without spin. A cell counts as relaxed if no force is over 0.15 eV/Å. A learned potential proposes how the ions follow a strain or a field, and directions in which it slides are pinned. That can leave one cell's modulus a fifth too high. The moduli are Voigt's averages, an upper bound. Neighbours are counted within 0.4 Å of the sum of their covalent radii but not across four-membered rings, and their means are over the atoms other than hydrogen. The mean bond length averages each kind of bond's median, and leaves out bonds to hydrogen. The formation energy is from the elements' crystals and molecules, whose runs had their own cutoff and k-meshes, with no correction. The electrons' responses are plain r²SCAN's. The spectrum is of independent electrons on a finer mesh, with the empty bands raised by HSE06's shift. The index is at 633 nm, from ε∞ in a finite field, with that spectrum's dispersion. A defect's absorption can pull a cell's index below √ε∞.", "check_against_measurements": {"summary": "Against measurements on deposited films, at their measured densities, this method's mean error, and its root-mean-square error in a change, were: Young's modulus 15% high and 31% (9 cases, and 4 with no value); index 31% high and 76% (10 cases, and 7 with no value); dielectric constant κ 4% low and 23% (13 cases, and 1 with no value). Over amorphous materials of all sorts, they were 1% high and 2% for 50 bond lengths, and 1% high and 13% for 53 coordination numbers. The index did no better than predicting no change. No formation energy or thermal conductivity was compared.", "properties": {"Young's modulus": {"bar": "missed, with an error in a change of 31%, against a bar of 22% and 143% for predicting no change", "least_change_taken_as_resolved": "37%"}, "dielectric constant κ": {"bar": "missed, with an error in a change of 23%, against a bar of 15% and 40% for predicting no change", "least_change_taken_as_resolved": "27%"}, "mean bond length": {"bar": "missed, with an error in a change of 2.7% among films, against a bar of 2% and 22% for predicting no change", "least_change_taken_as_resolved": "4%"}, "mean coordination number": {"bar": "missed, with an error in a change of 13% (15% among films), against a bar of 10% and 69% for predicting no change", "least_change_taken_as_resolved": "17%"}}, "failed": {"refractive index": "an error in a change of 76%, against a bar of 3.5% and 18% for predicting no change"}}, "atoms_in_the_cell": {"C": 40, "Si": 60}, "density_g_per_cm3": 2.417, "youngs_modulus_gpa": 189.237, "mean_coordination": 3.86, "mean_bond_length_angstrom": 2.031, "formation_energy_ev_per_atom": 0.288, "pressure_gpa": -8.002, "bulk_modulus_gpa": 94.832, "shear_modulus_gpa": 81.049, "hse06_gap_between_levels_at_gamma_ev": 0.58, "failures": ["It gave no response to a field. Its gap in r²SCAN is under 0.25 eV, which is too narrow for a finite field."], "structure_from_the_learned_potential": {"cubic_cell_side_angstrom": 11.416, "positions_angstrom": {"C": [[5.918, 0.474, 7.679], [3.75, 0.459, 5.547], [10.502, 2.755, 3.53], [0.308, 5.402, 4.341], [5.361, 8.725, 0.762], [1.222, 10.747, 3.942], [4.238, 10.95, 2.512], [9.015, 7.975, 6.181], [2.487, 7.209, 1.059], [3.706, 7.683, 9.594], [9.687, 7.959, 1.619], [10.827, 8.65, 3.704], [0.871, 8.644, 8.426], [2.577, 10.053, 11.301], [0.063, 5.854, 9.326], [6.339, 9.211, 9.152], [2.668, 1.427, 1.419], [10.376, 5.714, 4.287], [5.428, 0.357, 10.944], [2.116, 4.054, 2.274], [7.371, 9.823, 2.957], [10.18, 11.238, 2.088], [1.401, 5.703, 9.181], [9.561, 6.981, 7.134], [10.873, 8.205, 2.298], [8.866, 10.617, 8.221], [5.053, 2.523, 3.205], [6.633, 9.794, 6.161], [7.987, 10.596, 11.291], [0.721, 0.27, 6.676], [7.914, 1.358, 1.765], [6.851, 6.694, 7.432], [2.122, 2.372, 4.568], [7.63, 3.685, 3.98], [10.978, 10.699, 10.446], [9.481, 10.96, 5.182], [10.012, 2.558, 5.05], [1.579, 10.005, 1.055], [6.612, 0.829, 4.584], [9.309, 8.085, 9.796]], "Si": [[9.85, 1.752, 1.999], [0.506, 9.689, 6.832], [4.469, 5.866, 9.658], [6.952, 2.06, 3.192], [8.336, 3.208, 5.807], [3.531, 7.01, 6.273], [10.178, 7.332, 11.351], [1.396, 0.736, 8.413], [5.785, 4.141, 3.997], [8.376, 5.511, 7.367], [1.866, 0.539, 5.195], [5.166, 7.757, 4.433], [6.231, 9.949, 10.907], [7.575, 10.677, 4.716], [5.24, 3.735, 6.199], [0.869, 3.602, 3.744], [7.392, 7.592, 9.164], [9.223, 1.085, 8.231], [10.301, 1.073, 6.104], [7.071, 10.422, 7.884], [9.567, 7.447, 4.422], [10.674, 7.445, 8.581], [5.32, 1.391, 9.217], [4.815, 0.745, 3.964], [1.851, 6.576, 4.472], [3.384, 2.383, 6.066], [9.279, 9.977, 9.971], [7.537, 2.343, 9.466], [3.227, 2.609, 2.834], [6.617, 5.965, 10.634], [8.235, 4.569, 9.594], [2.742, 5.898, 2.326], [1.062, 8.873, 4.652], [9.405, 4.182, 3.923], [5.015, 6.026, 2.876], [3.12, 2.363, 8.503], [6.351, 7.109, 1.253], [4.827, 10.694, 6.679], [0.907, 8.098, 1.075], [10.972, 2.829, 0.106], [2.24, 7.316, 8.438], [7.25, 1.0, 11.395], [8.1, 8.015, 2.615], [5.194, 5.748, 7.435], [2.61, 4.334, 9.911], [5.413, 9.472, 2.576], [2.293, 11.006, 2.447], [9.644, 9.741, 6.629], [1.287, 10.127, 9.683], [7.014, 7.945, 6.029], [10.97, 1.145, 9.813], [3.883, 0.178, 0.61], [8.336, 10.881, 1.717], [1.829, 3.058, 0.668], [4.666, 8.8, 8.388], [10.692, 10.542, 3.761], [10.324, 4.996, 10.594], [3.547, 8.329, 0.017], [6.531, 1.696, 6.314], [11.31, 10.619, 0.79]]}}, "structure_relaxed_by_dft": {"cubic_cell_side_angstrom": 11.416, "positions_angstrom": {"C": [[5.938, 0.5, 7.661], [3.751, 0.479, 5.559], [10.494, 2.749, 3.514], [0.304, 5.422, 4.352], [5.367, 8.727, 0.762], [1.218, 10.756, 3.955], [4.223, 10.956, 2.519], [9.029, 7.956, 6.181], [2.503, 7.207, 1.067], [3.719, 7.688, 9.629], [9.706, 8.014, 1.597], [10.839, 8.651, 3.708], [0.874, 8.645, 8.437], [2.561, 10.043, 11.3], [0.059, 5.842, 9.361], [6.341, 9.214, 9.142], [2.645, 1.411, 1.423], [10.369, 5.721, 4.28], [5.416, 0.351, 10.929], [2.091, 4.055, 2.271], [7.375, 9.833, 2.962], [10.17, 11.242, 2.093], [1.408, 5.693, 9.201], [9.589, 6.93, 7.125], [10.895, 8.2, 2.297], [8.877, 10.619, 8.21], [5.024, 2.531, 3.208], [6.637, 9.791, 6.156], [7.984, 10.586, 11.283], [0.713, 0.257, 6.691], [7.897, 1.361, 1.745], [6.902, 6.703, 7.466], [2.111, 2.378, 4.569], [7.624, 3.673, 3.952], [10.968, 10.698, 10.443], [9.481, 10.951, 5.187], [9.995, 2.544, 5.024], [1.542, 9.978, 1.059], [6.608, 0.835, 4.569], [9.299, 8.08, 9.781]], "Si": [[9.829, 1.748, 1.988], [0.511, 9.673, 6.837], [4.467, 5.871, 9.687], [6.924, 2.057, 3.165], [8.352, 3.185, 5.743], [3.566, 7.047, 6.319], [10.193, 7.346, 11.342], [1.412, 0.725, 8.42], [5.776, 4.142, 4.024], [8.398, 5.465, 7.34], [1.866, 0.551, 5.208], [5.177, 7.747, 4.424], [6.223, 9.943, 10.893], [7.577, 10.687, 4.715], [5.237, 3.779, 6.228], [0.859, 3.603, 3.738], [7.399, 7.608, 9.184], [9.222, 1.093, 8.242], [10.317, 1.06, 6.101], [7.069, 10.429, 7.881], [9.57, 7.46, 4.418], [10.689, 7.439, 8.596], [5.316, 1.401, 9.207], [4.803, 0.75, 3.97], [1.865, 6.577, 4.494], [3.385, 2.413, 6.061], [9.273, 9.976, 9.965], [7.544, 2.345, 9.482], [3.2, 2.607, 2.837], [6.618, 5.966, 10.636], [8.23, 4.571, 9.597], [2.747, 5.896, 2.339], [1.088, 8.881, 4.646], [9.391, 4.187, 3.832], [5.019, 6.009, 2.877], [3.113, 2.374, 8.489], [6.352, 7.106, 1.257], [4.836, 10.708, 6.669], [0.926, 8.075, 1.077], [10.966, 2.824, 0.106], [2.247, 7.306, 8.489], [7.242, 0.985, 11.382], [8.11, 8.049, 2.607], [5.215, 5.794, 7.468], [2.61, 4.321, 9.927], [5.412, 9.475, 2.58], [2.266, 11.014, 2.435], [9.647, 9.729, 6.634], [1.283, 10.128, 9.704], [7.014, 7.939, 6.04], [10.976, 1.153, 9.818], [3.883, 0.18, 0.629], [8.322, 10.888, 1.714], [1.815, 3.045, 0.667], [4.711, 8.668, 8.309], [10.686, 10.536, 3.761], [10.309, 5.002, 10.621], [3.561, 8.333, 0.026], [6.522, 1.734, 6.289], [11.289, 10.651, 0.787]]}}, "run_times": ["melt and quenches on learned NEPs in LAMMPS, and an anneal on PET-MAD-S 1.6, 6 runs (100 atoms): 2,668 to 4,917 s each on 4 vCPUs (AMD EPYC, Intel Xeon).", "r²SCAN+rVV10 relaxation in VASP, 6 runs (100 atoms): 297 to 563 s each on 16 vCPUs (AMD EPYC, Intel Xeon).", "r²SCAN response to a field in VASP, with no result, 2 runs: 41 to 59 s each on 16 vCPUs (AMD EPYC, Intel Xeon).", "r²SCAN+rVV10 elastic constants in VASP, 6 runs (100 atoms): 615 to 1,050 s each on 16 vCPUs (AMD EPYC, Intel Xeon).", "HSE06 levels in VASP, 4 runs (100 atoms): 82 to 108 s each on 16 vCPUs (AMD EPYC, Intel Xeon).", "r²SCAN optical spectrum in VASP, 4 runs (100 atoms): 332 to 511 s each on 16 vCPUs (AMD EPYC, Intel Xeon).", "r²SCAN response to a field in VASP, 2 runs (100 atoms): 1,082 to 4,761 s each on 16 vCPUs (AMD EPYC).", "r²SCAN+rVV10 force constants in VASP, with no result: 464 s on 16 vCPUs (AMD EPYC).", "r²SCAN+rVV10 force constants in VASP (100 atoms): 578 s on 16 vCPUs (AMD EPYC)."]}